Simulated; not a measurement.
{"series": "Responses to fields and strains: Wurtzites with 2 Mg on cation sites and 2 Si on cation sites, in a cell of 48 formula units, stress-free", "what_changes": "the host", "about": "These values are gathered from the members' own records, and the series may have further members that aren't given here. A pair of members is compared in the methods that have both. The methods disagree on it if two put it in opposite orders, each by more than any stated margin, and it's otherwise too close to tell if one is within that margin. Signs are counted likewise. A percentage is null where the mean size is within the margin. Agreement between methods doesn't show that they're right.", "quantities": [{"quantity": "the wurtzite phase's static permittivity along c", "methods_and_checks": [{"for": ["AlN", "Al0.75Sc0.25N", "Al0.67Sc0.33N"], "about": "DFT, for one domain at 0 K, from structures that the learned potential PET-MAD proposed. Each functional has its own relaxations. Against measurements, the static permittivity of stress-free cells in r²SCAN+rVV10 had errors of −35 to +15% (9 values) in AlN and its alloys."}, {"for": ["GaN"], "about": "DFT, for one domain at 0 K, from structures that the learned potential PET-MAD proposed. Each functional has its own relaxations. Against measurements, the static permittivity of stress-free cells in r²SCAN+rVV10 had errors of +0 to +1% (2 values) in GaN."}], "members": [{"member": "AlN", "r²SCAN+rVV10": 9.19, "r²SCAN": 9.21, "PBEsol": 9.85, "LDA": 9.58, "HSE06": 9.19}, {"member": "GaN", "r²SCAN+rVV10": 10.47, "r²SCAN": 10.57, "PBEsol": 11.12, "LDA": 10.66, "HSE06": 10.24}, {"member": "Al0.75Sc0.25N", "r²SCAN+rVV10": 12.17, "r²SCAN": 12.18, "PBEsol": 13.01, "LDA": 12.79, "HSE06": 12.05}, {"member": "Al0.67Sc0.33N", "r²SCAN+rVV10": 12.87, "r²SCAN": 12.83, "PBEsol": 13.84, "LDA": 13.71, "HSE06": 12.69}], "agreement": {"margin": 0.05, "all methods": {"on_each_member's_sign": {"agree": 4, "disagree": 0}, "on_each_pair's_order": {"agree": 6, "disagree": 0}}, "r²SCAN against r²SCAN+rVV10": {"on_each_member's_sign": {"agree": 4, "disagree": 0}, "on_each_pair's_order": {"agree": 6, "disagree": 0}, "mean_difference": 0.0225, "mean_absolute_difference_as_percent_of_the_mean_size": 0.4, "mean_absolute_difference_in_changes_between_members_as_percent_of_their_mean_size": 3.4}, "PBEsol against r²SCAN+rVV10": {"on_each_member's_sign": {"agree": 4, "disagree": 0}, "on_each_pair's_order": {"agree": 6, "disagree": 0}, "mean_difference": 0.78, "mean_absolute_difference_as_percent_of_the_mean_size": 7.0, "mean_absolute_difference_in_changes_between_members_as_percent_of_their_mean_size": 8.9}, "LDA against r²SCAN+rVV10": {"on_each_member's_sign": {"agree": 4, "disagree": 0}, "on_each_pair's_order": {"agree": 6, "disagree": 0}, "mean_difference": 0.51, "mean_absolute_difference_as_percent_of_the_mean_size": 4.6, "mean_absolute_difference_in_changes_between_members_as_percent_of_their_mean_size": 17.1}, "HSE06 against r²SCAN+rVV10": {"on_each_member's_sign": {"agree": 4, "disagree": 0}, "on_each_pair's_order": {"agree": 6, "disagree": 0}, "mean_difference": -0.132, "mean_absolute_difference_as_percent_of_the_mean_size": 1.2, "mean_absolute_difference_in_changes_between_members_as_percent_of_their_mean_size": 5.9}}}, {"quantity": "the wurtzite phase's e33, in C/m²", "methods_and_checks": [{"for": ["AlN", "Al0.75Sc0.25N", "Al0.67Sc0.33N"], "about": "DFT, for one domain at 0 K, from structures that the learned potential PET-MAD proposed. Each functional has its own relaxations. Against measurements, the constants e of stress-free cells in r²SCAN+rVV10 had errors of −13 to +24% (14 values) in AlN and its alloys."}, {"for": ["GaN"], "about": "DFT, for one domain at 0 K, from structures that the learned potential PET-MAD proposed. Each functional has its own relaxations. This quantity wasn't checked against measurements in GaN."}], "members": [{"member": "AlN", "r²SCAN+rVV10": 1.5, "r²SCAN": 1.45, "PBEsol": 1.57, "LDA": 1.63, "HSE06": 1.52}, {"member": "GaN", "r²SCAN+rVV10": 0.82, "r²SCAN": 0.75, "PBEsol": 0.78, "LDA": 0.85, "HSE06": 0.8}, {"member": "Al0.75Sc0.25N", "r²SCAN+rVV10": 2.26, "r²SCAN": 2.18, "PBEsol": 2.37, "LDA": 2.5, "HSE06": 2.26}, {"member": "Al0.67Sc0.33N", "r²SCAN+rVV10": 2.47, "r²SCAN": 2.36, "PBEsol": 2.62, "LDA": 2.81, "HSE06": 2.46}], "agreement": {"margin": 0.015, "all methods": {"on_each_member's_sign": {"agree": 4, "disagree": 0}, "on_each_pair's_order": {"agree": 6, "disagree": 0}}, "r²SCAN against r²SCAN+rVV10": {"on_each_member's_sign": {"agree": 4, "disagree": 0}, "on_each_pair's_order": {"agree": 6, "disagree": 0}, "mean_difference": -0.0775, "mean_absolute_difference_as_percent_of_the_mean_size": 4.4, "mean_absolute_difference_in_changes_between_members_as_percent_of_their_mean_size": 3.3}, "PBEsol against r²SCAN+rVV10": {"on_each_member's_sign": {"agree": 4, "disagree": 0}, "on_each_pair's_order": {"agree": 6, "disagree": 0}, "mean_difference": 0.0725, "mean_absolute_difference_as_percent_of_the_mean_size": 5.2, "mean_absolute_difference_in_changes_between_members_as_percent_of_their_mean_size": 10.7}, "LDA against r²SCAN+rVV10": {"on_each_member's_sign": {"agree": 4, "disagree": 0}, "on_each_pair's_order": {"agree": 6, "disagree": 0}, "mean_difference": 0.185, "mean_absolute_difference_as_percent_of_the_mean_size": 10.5, "mean_absolute_difference_in_changes_between_members_as_percent_of_their_mean_size": 18.2}, "HSE06 against r²SCAN+rVV10": {"on_each_member's_sign": {"agree": 4, "disagree": 0}, "on_each_pair's_order": {"agree": 6, "disagree": 0}, "mean_difference": -0.0025, "mean_absolute_difference_as_percent_of_the_mean_size": 0.7, "mean_absolute_difference_in_changes_between_members_as_percent_of_their_mean_size": 2.3}}}, {"quantity": "the wurtzite phase's d33 with its plane clamped, in pm/V", "methods_and_checks": [{"for": ["AlN", "Al0.75Sc0.25N", "Al0.67Sc0.33N"], "about": "DFT, for one domain at 0 K, from structures that the learned potential PET-MAD proposed. Each functional has its own relaxations. Against measurements, the constants d of stress-free cells in r²SCAN+rVV10 had errors of −22 to +28% (9 values) in AlN and its alloys."}, {"for": ["GaN"], "about": "DFT, for one domain at 0 K, from structures that the learned potential PET-MAD proposed. Each functional has its own relaxations. This quantity wasn't checked against measurements in GaN."}], "members": [{"member": "AlN", "r²SCAN+rVV10": 3.97, "r²SCAN": 3.85, "PBEsol": 4.53, "LDA": 4.48, "HSE06": 4.05}, {"member": "GaN", "r²SCAN+rVV10": 2.06, "r²SCAN": 1.92, "PBEsol": 2.09, "LDA": 2.11, "HSE06": 2.02}, {"member": "Al0.75Sc0.25N", "r²SCAN+rVV10": 9.26, "r²SCAN": 8.86, "PBEsol": 10.78, "LDA": 11.09, "HSE06": 9.36}, {"member": "Al0.67Sc0.33N", "r²SCAN+rVV10": 12.09, "r²SCAN": 11.28, "PBEsol": 14.46, "LDA": 15.43, "HSE06": 12.02}], "agreement": {"margin": 0.05, "all methods": {"on_each_member's_sign": {"agree": 4, "disagree": 0}, "on_each_pair's_order": {"agree": 6, "disagree": 0}}, "r²SCAN against r²SCAN+rVV10": {"on_each_member's_sign": {"agree": 4, "disagree": 0}, "on_each_pair's_order": {"agree": 6, "disagree": 0}, "mean_difference": -0.368, "mean_absolute_difference_as_percent_of_the_mean_size": 5.4, "mean_absolute_difference_in_changes_between_members_as_percent_of_their_mean_size": 6.6}, "PBEsol against r²SCAN+rVV10": {"on_each_member's_sign": {"agree": 4, "disagree": 0}, "on_each_pair's_order": {"agree": 6, "disagree": 0}, "mean_difference": 1.12, "mean_absolute_difference_as_percent_of_the_mean_size": 16.4, "mean_absolute_difference_in_changes_between_members_as_percent_of_their_mean_size": 22.6}, "LDA against r²SCAN+rVV10": {"on_each_member's_sign": {"agree": 4, "disagree": 0}, "on_each_pair's_order": {"agree": 6, "disagree": 0}, "mean_difference": 1.43, "mean_absolute_difference_as_percent_of_the_mean_size": 20.9, "mean_absolute_difference_in_changes_between_members_as_percent_of_their_mean_size": 31.6}, "HSE06 against r²SCAN+rVV10": {"on_each_member's_sign": {"agree": 4, "disagree": 0}, "on_each_pair's_order": {"agree": 6, "disagree": 0}, "mean_difference": 0.0175, "mean_absolute_difference_as_percent_of_the_mean_size": 1.1, "mean_absolute_difference_in_changes_between_members_as_percent_of_their_mean_size": 1.8}}}, {"quantity": "the wurtzite phase's thickness coupling kt², in %", "methods_and_checks": [{"for": ["AlN", "Al0.75Sc0.25N", "Al0.67Sc0.33N"], "about": "DFT, for one domain at 0 K, from structures that the learned potential PET-MAD proposed. Each functional has its own relaxations. Against measurements, the coupling of stress-free cells in r²SCAN+rVV10 had errors of −4 to +94% (7 values) in AlN and its alloys."}, {"for": ["GaN"], "about": "DFT, for one domain at 0 K, from structures that the learned potential PET-MAD proposed. Each functional has its own relaxations. This quantity wasn't checked against measurements in GaN."}], "members": [{"member": "AlN", "r²SCAN+rVV10": 6.8, "r²SCAN": 6.4, "PBEsol": 7.6, "LDA": 7.9, "HSE06": 7.0}, {"member": "GaN", "r²SCAN+rVV10": 1.8, "r²SCAN": 1.5, "PBEsol": 1.6, "LDA": 1.9, "HSE06": 1.7}, {"member": "Al0.75Sc0.25N", "r²SCAN+rVV10": 16.2, "r²SCAN": 15.2, "PBEsol": 18.2, "LDA": 19.7, "HSE06": 16.6}, {"member": "Al0.67Sc0.33N", "r²SCAN+rVV10": 20.8, "r²SCAN": 19.0, "PBEsol": 23.6, "LDA": 26.3, "HSE06": 20.8}], "agreement": {"margin": 0.15, "all methods": {"on_each_member's_sign": {"agree": 4, "disagree": 0}, "on_each_pair's_order": {"agree": 6, "disagree": 0}}, "r²SCAN against r²SCAN+rVV10": {"on_each_member's_sign": {"agree": 4, "disagree": 0}, "on_each_pair's_order": {"agree": 6, "disagree": 0}, "mean_difference": -0.875, "mean_absolute_difference_as_percent_of_the_mean_size": 7.7, "mean_absolute_difference_in_changes_between_members_as_percent_of_their_mean_size": 7.7}, "PBEsol against r²SCAN+rVV10": {"on_each_member's_sign": {"agree": 4, "disagree": 0}, "on_each_pair's_order": {"agree": 6, "disagree": 0}, "mean_difference": 1.35, "mean_absolute_difference_as_percent_of_the_mean_size": 12.7, "mean_absolute_difference_in_changes_between_members_as_percent_of_their_mean_size": 15.4}, "LDA against r²SCAN+rVV10": {"on_each_member's_sign": {"agree": 4, "disagree": 0}, "on_each_pair's_order": {"agree": 6, "disagree": 0}, "mean_difference": 2.55, "mean_absolute_difference_as_percent_of_the_mean_size": 22.4, "mean_absolute_difference_in_changes_between_members_as_percent_of_their_mean_size": 28.0}, "HSE06 against r²SCAN+rVV10": {"on_each_member's_sign": {"agree": 4, "disagree": 0}, "on_each_pair's_order": {"agree": 6, "disagree": 0}, "mean_difference": 0.125, "mean_absolute_difference_as_percent_of_the_mean_size": 1.5, "mean_absolute_difference_in_changes_between_members_as_percent_of_their_mean_size": 2.6}}}, {"quantity": "the wurtzite phase's C33, in GPa", "methods_and_checks": [{"for": ["AlN", "Al0.75Sc0.25N", "Al0.67Sc0.33N"], "about": "DFT, for one domain at 0 K, from structures that the learned potential PET-MAD proposed. Each functional has its own relaxations. Against measurements, the stiffness of stress-free cells in r²SCAN+rVV10 had errors of −16 to +14% (19 values) in AlN and its alloys."}, {"for": ["GaN"], "about": "DFT, for one domain at 0 K, from structures that the learned potential PET-MAD proposed. Each functional has its own relaxations. Against measurements, the stiffness of stress-free cells in r²SCAN+rVV10 had errors of −2 to +5% (5 values) in GaN."}], "members": [{"member": "AlN", "r²SCAN+rVV10": 378.0, "r²SCAN": 377.0, "PBEsol": 348.0, "LDA": 364.0, "HSE06": 374.0}, {"member": "GaN", "r²SCAN+rVV10": 396.0, "r²SCAN": 392.0, "PBEsol": 374.0, "LDA": 400.0, "HSE06": 394.0}, {"member": "Al0.75Sc0.25N", "r²SCAN+rVV10": 244.0, "r²SCAN": 246.0, "PBEsol": 220.0, "LDA": 225.0, "HSE06": 242.0}, {"member": "Al0.67Sc0.33N", "r²SCAN+rVV10": 204.0, "r²SCAN": 209.0, "PBEsol": 181.0, "LDA": 182.0, "HSE06": 205.0}], "agreement": {"margin": 1.5, "all methods": {"on_each_member's_sign": {"agree": 4, "disagree": 0}, "on_each_pair's_order": {"agree": 6, "disagree": 0}}, "r²SCAN against r²SCAN+rVV10": {"on_each_member's_sign": {"agree": 4, "disagree": 0}, "on_each_pair's_order": {"agree": 6, "disagree": 0}, "mean_difference": 0.5, "mean_absolute_difference_as_percent_of_the_mean_size": 1.0, "mean_absolute_difference_in_changes_between_members_as_percent_of_their_mean_size": 4.2}, "PBEsol against r²SCAN+rVV10": {"on_each_member's_sign": {"agree": 4, "disagree": 0}, "on_each_pair's_order": {"agree": 6, "disagree": 0}, "mean_difference": -24.8, "mean_absolute_difference_as_percent_of_the_mean_size": 8.1, "mean_absolute_difference_in_changes_between_members_as_percent_of_their_mean_size": 3.5}, "LDA against r²SCAN+rVV10": {"on_each_member's_sign": {"agree": 4, "disagree": 0}, "on_each_pair's_order": {"agree": 6, "disagree": 0}, "mean_difference": -12.8, "mean_absolute_difference_as_percent_of_the_mean_size": 4.8, "mean_absolute_difference_in_changes_between_members_as_percent_of_their_mean_size": 11.7}, "HSE06 against r²SCAN+rVV10": {"on_each_member's_sign": {"agree": 4, "disagree": 0}, "on_each_pair's_order": {"agree": 6, "disagree": 0}, "mean_difference": -1.75, "mean_absolute_difference_as_percent_of_the_mean_size": 0.7, "mean_absolute_difference_in_changes_between_members_as_percent_of_their_mean_size": 2.1}}}]}